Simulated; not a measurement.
{"formula": "NbCoAl5", "space_group": "P4/mmm", "property": "Bader charges", "method": {"name": "r²SCAN, with Bader's analysis of the density", "program": "our DFT code", "known_error": "In our tests on over 100 crystals, our DFT code's and VASP's mean charges of an element differed by 0.01 e in the median, and by about 0.3 e at most, in perchlorates, where our DFT code's match a calculation with all the electrons."}, "notes": ["Sites are numbered by element in the order of the structure's list, and are given only where an element's atoms differ by 0.05 e or more.", "A Bader charge is not an oxidation state: in a salt it's usually smaller, and in an alloy it also counts how the atoms share the space.", "Our own script averages the atoms' charges, and gives any maximum of the density on a bond between two like atoms of a non-metal or metalloid to those atoms.", "Electrons between the atoms, as in an electride, count as an atom's unless the density has a maximum there.", "The remaining notes are on the crystal's structure and ground state.", "r²SCAN puts the magnetic metals Cr, Fe and Co too low in energy beside many of their compounds, so one that has been made can seem unstable, most of all where that element is among its competing phases."], "values": {"mean_charges_e": {"Nb": -0.14, "Co": -4.07, "Al": 0.84}, "charges_of_unlike_sites_e": {"Al1": -0.2, "Al2": 1.1}, "mean_basin_volumes_Å3": {"Nb": 19.3, "Co": 29.2, "Al": 11.6}}, "structure": {"cell": {"a": 4.037, "c": 6.52}, "sites": [["Nb", "1a", 0, 0, 0], ["Co", "1b", 0, 0, 0.5], ["Al", "1c", 0.5, 0.5, 0], ["Al", "4i", 0, 0.5, 0.3013]], "relaxed_in": "r²SCAN", "starting_structure": "a calculated one from the Alexandria database"}, "ground_state": {"method": "r²SCAN", "program": "our DFT code", "energy_above_hull_meV_per_atom": 93, "magnetic_order": "none"}, "run_times": {"this_property": ["Our DFT code, r²SCAN single point with Bader charges (7 atoms, 810 k-points): 37 s on 4 vCPUs (Intel Xeon)."]}}